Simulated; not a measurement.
{"formula": "La3Ru2", "space_group": "R-3c", "property": "plasma frequency and Fermi velocity", "method": {"name": "r²SCAN", "program": "The DFT code and BoltzTraP2 26.3.1", "known_error": "In our tests on 28 metals, its plasma frequencies missed the measured ones by 13% in the median and were mostly too high, most of all in the magnets Fe and FeSn, at 1.7 and 2.6 times the measured."}, "notes": ["BoltzTraP2 interpolated the bands from 1469 irreducible k-points. The sums over the Fermi surface are at 300 K, without spin–orbit coupling. The plasma frequency is Drude's, unscreened. All electrons are taken to have one mean free path λ, which isn't calculated. Correlations that make electrons heavier are left out."], "caution": "The crystal's structure or ground state is in some doubt; see the notes after the results.", "values": {"plasma_frequency_eV": 2.8, "rms_fermi_velocity_1e5_m_per_s": 4.55, "resistivity_times_mean_free_path_1e-16_ohm_m2": 29.8, "lowest_plasma_frequency_eV": 2.61, "highest_plasma_frequency_eV": 3.16, "resistivity_times_mean_free_path_along_best_axis_1e-16_ohm_m2": 21.8, "resistivity_times_mean_free_path_along_worst_axis_1e-16_ohm_m2": 36.5}, "structure": {"cell": {"a": 7.264, "c": 18.751}, "sites": [["La", "18e", 0.3266, 0, 0.25], ["Ru", "12c", 0, 0, 0.1681]], "relaxed_in": "r²SCAN", "starting_structure": "a calculated one from the Alexandria database"}, "ground_state": {"method": "r²SCAN", "program": "dft", "energy_above_hull_meV_per_atom": 87, "magnetic_order": "none"}, "notes_on_the_results": {"notes": ["The plasma frequency is 2.61 eV in the ab plane and 3.16 along c, with a root mean square of 2.80. On their own k-mesh, these sums have 0.41 states per eV and atom at the Fermi level.", "The resistivity times λ is 36.5 × 10⁻¹⁶ Ω m² in the ab plane and 21.8 along c, with a harmonic mean of 29.8.", "The remaining notes are on the crystal's structure and ground state.", "Another structure of this formula, one built by analogy in space group P6_3/m, lies 21 meV per atom below the crystal."]}, "run_times": {"this_property": ["r²SCAN single point with band energies (10 atoms, 196 k-points, bands at 40 k-points): 23 s on 4 vCPUs (AMD EPYC).", "r²SCAN single point with band energies, 9 runs (10 atoms, 196 k-points): from 9 s (bands at 85 k-points) to 36 s (bands at 320 k-points) on 16 vCPUs (AMD EPYC), summing to 4.1 min.", "BoltzTraP2, band interpolation and Boltzmann transport, 5 runs (10 atoms, 6 bands): from 2 s (40 irreducible k-points) to 15 s (1,469 irreducible k-points) on 4 vCPUs (AMD EPYC), summing to 30 s.", "Together these used 69 vCPU-minutes."]}}